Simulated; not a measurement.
{"formula": "La6P2Te3Se", "space_group": "C2/m", "property": "band gap", "method": {"name": "HSE06, without phonons or spin–orbit coupling, but for the values that name the coupling", "program": "dft", "known_error": "In our tests HSE06 closed several narrow gaps, of up to 0.3 eV, and an optical one of 0.75 eV. A zero can also be false where the real crystal has a lower symmetry."}, "notes": ["The calculation keeps the crystal's symmetry, so it could miss a gap that needs orbitals or charges to order, or atoms to pair."], "structure": {"cell": {"a": 19.432, "b": 4.371, "c": 8.96, "beta": 105.01}, "sites": [["La", "4i", 0.1646, 0, 0.6086], ["La", "4i", 0.1749, 0, 0.0644], ["La", "4i", 0.4894, 0, 0.2577], ["P", "4i", 0.3331, 0, 0.1669], ["Te", "2a", 0, 0, 0], ["Te", "4i", 0.3361, 0, 0.6666], ["Se", "2c", 0, 0, 0.5]], "relaxed_in": "r²SCAN+rVV10", "starting_structure": "a calculated one from the Alexandria database"}, "values": {"band_gap_eV": 0.0, "band_gap_with_spin_orbit_eV": 0.0}, "ground_state": {"method": "r²SCAN+rVV10", "program": "dft", "energy_above_hull_meV_per_atom": 0, "band_gap_eV": 0.0, "band_gap_with_spin_orbit_eV": 0.0, "magnetic_order": "none"}, "notes_on_the_results": {"notes": ["When HSE06 is made self-consistent with spin–orbit coupling, there is still no gap."]}, "run_times": {"this_property": ["HSE06 single point with band energies (12 atoms, 36 k-points, bands at 10 k-points): 37 s on 16 vCPUs (AMD EPYC).", "r²SCAN+SOC single point with band energies (12 atoms, 80 k-points, with a search for the band edges over many further k-points): 46 s on 16 vCPUs (AMD EPYC).", "HSE06+SOC single point with band energies (12 atoms, 36 k-points, bands at 4 k-points): 3.1 min on 32 vCPUs (AMD EPYC).", "r²SCAN single point (12 atoms, 24 k-points): 12 s on 4 vCPUs (AMD EPYC).", "r²SCAN single point (12 atoms, 288 k-points): 15 s on 16 vCPUs (AMD EPYC).", "r²SCAN single point with band energies (12 atoms, 135 k-points, bands at 196 k-points): 22 s on 16 vCPUs (AMD EPYC).", "Together these used 2.2 vCPU-hours."]}}